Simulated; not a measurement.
{"formula": "Y3AgAu2", "space_group": "P4/mmm", "property": "plasma frequency and Fermi velocity", "method": {"name": "r²SCAN", "program": "The DFT code and BoltzTraP2 26.3.1", "known_error": "In our tests on 28 metals, its plasma frequencies missed the measured ones by 13% in the median and were mostly too high, most of all in the magnets Fe and FeSn, at 1.7 and 2.6 times the measured."}, "notes": ["BoltzTraP2 interpolated the bands from 945 irreducible k-points. The sums over the Fermi surface are at 300 K, without spin–orbit coupling. The plasma frequency is Drude's, unscreened. All electrons are taken to have one mean free path λ, which isn't calculated. Correlations that make electrons heavier are left out."], "structure": {"cell": {"a": 3.599, "c": 10.786}, "sites": [["Y", "1a", 0, 0, 0], ["Y", "2g", 0, 0, 0.3288], ["Ag", "1d", 0.5, 0.5, 0.5], ["Au", "2h", 0.5, 0.5, 0.1677]], "relaxed_in": "r²SCAN", "starting_structure": "a calculated one from the Alexandria database"}, "values": {"plasma_frequency_eV": 5.11, "rms_fermi_velocity_1e5_m_per_s": 6.62, "resistivity_times_mean_free_path_1e-16_ohm_m2": 12.9, "lowest_plasma_frequency_eV": 4.89, "highest_plasma_frequency_eV": 5.21, "resistivity_times_mean_free_path_along_best_axis_1e-16_ohm_m2": 12.3, "resistivity_times_mean_free_path_along_worst_axis_1e-16_ohm_m2": 14.2}, "ground_state": {"method": "r²SCAN", "program": "dft", "energy_above_hull_meV_per_atom": 23, "magnetic_order": "none"}, "notes_on_the_results": {"notes": ["The plasma frequency is 5.21 eV in the ab plane and 4.89 along c, with a root mean square of 5.11. On their own k-mesh, these sums have 0.53 states per eV and atom at the Fermi level.", "The resistivity times λ is 12.3 × 10⁻¹⁶ Ω m² in the ab plane and 14.2 along c, with a harmonic mean of 12.9."]}, "run_times": {"this_property": ["r²SCAN single point with band energies, 2 runs (6 atoms, 324 k-points): 14 s (bands at 60 k-points) and 17 s (bands at 156 k-points) on 4 vCPUs (AMD EPYC).", "r²SCAN single point with band energies, 5 runs (6 atoms, 324 k-points): from 5 s (bands at 355 k-points) to 10 s (bands at 320 k-points) on 16 vCPUs (AMD EPYC), summing to 42 s.", "BoltzTraP2, band interpolation and Boltzmann transport, 4 runs (6 atoms, 6 bands): from 13 s (60 irreducible k-points) to 15 s (945 irreducible k-points) on 4 vCPUs (AMD EPYC), summing to 55 s.", "Together these used 17 vCPU-minutes."]}}